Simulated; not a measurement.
{"formula": "KPrSiS4", "space_group": "P2_1", "property": "orbital make-up of the electronic states", "method": {"name": "r²SCAN+rVV10, with Löwdin's projections of the states", "program": "our DFT code", "known_error": "In our tests on 61 crystals, our DFT code and VASP agreed within 0.05 eV on a centre and 1 point on a share nine times in ten, but another choice of orbitals often changes a share by 10 to 60% of itself, and typically moves a centre by 0.1 eV, or by 0.3 for an early metal's d and 0.7 for a metal's p."}, "notes": ["Our DFT code projects the states on free atoms' orbitals, made orthogonal by Löwdin's method, and our own script averages over energy, so counts and shares are approximate.", "A shell's centre is the mean energy of the middle 80% of its filled states, over all its element's atoms, and its marks are the means around their 10% and 90% points. Its count includes its share of the bonds, so a formally empty shell has one too.", "Energies are from the valence-band top, and states are counted down to −17 eV. A shell may have gaps between its marks, so its centre is a mean and needn't be a level. Weight in a distant band can pull a mark far out, and the centre too.", "The shares of the highest filled and the lowest empty state are means over any states that are degenerate with them. Those within 0.3 eV can differ, since a flatter band nearby can outweigh that state.", "The rest of the states lies in shells that aren't named, such as most elements' outer s, or in no orbital, as between the atoms. Most metals' empty p shells aren't projected on, so their neighbours' counts and shares take in part of that weight.", "The d shell of Pr is wide enough to take in part of the neighbours' states, so its weight in the filled states can be too high.", "The remaining notes are on the crystal's structure and ground state.", "Pr is calculated as trivalent, with its 4f electrons held in the core, so their moment and levels are left out. Its PAW file is pslibrary's, regenerated with an added f projector that was set by agreement with VASP.", "The gap in r²SCAN+rVV10 is usually too narrow, but the 4f levels that are left out, above all Pr's and Tb's, can really lie inside a wide gap, and make the real one narrower still."], "structure": {"cell": {"a": 6.523, "b": 6.617, "c": 8.574, "beta": 107.72}, "sites": [["K", "2a", 0.2223, 0, 0.4324], ["Pr", "2a", 0.2706, 0.0132, 0.9487], ["Si", "2a", 0.2864, 0.4885, 0.1879], ["S", "2a", 0.0917, 0.4878, 0.3423], ["S", "2a", 0.1018, 0.456, 0.9367], ["S", "2a", 0.4834, 0.7506, 0.2221], ["S", "2a", 0.4847, 0.75, 0.7655]], "relaxed_in": "r²SCAN+rVV10", "starting_structure": "a calculated one from the Open Quantum Materials Database"}, "values": {"filled_shells": {"K 3p": {"electrons_per_atom": 6.0, "centre_eV": -12.68, "lower_mark_eV": -12.8, "upper_mark_eV": -12.4}, "Pr 5d": {"electrons_per_atom": 1.7, "centre_eV": null, "lower_mark_eV": null, "upper_mark_eV": -0.7}, "Si 3p": {"electrons_per_atom": 2.2, "centre_eV": null, "lower_mark_eV": null, "upper_mark_eV": -2.9}, "S 3p": {"electrons_per_atom": 4.8, "centre_eV": -1.78, "lower_mark_eV": -4.3, "upper_mark_eV": -0.4}}, "shares_within_0.3_eV_of_the_valence_band_top_percent": {"S 3p": 95, "Pr 5d": 2, "the rest": 3}, "shares_within_0.3_eV_of_the_conduction_band_bottom_percent": {"Pr 5d": 73, "S 3p": 10, "Si 3p": 2, "the rest": 15}, "shares_of_the_highest_filled_state_percent": {"S 3p": 94, "Pr 5d": 3, "the rest": 3}, "shares_of_the_lowest_empty_state_percent": {"Pr 5d": 73, "S 3p": 9, "Si 3p": 2, "the rest": 15}}, "ground_state": {"method": "r²SCAN+rVV10", "program": "our DFT code", "energy_above_hull_meV_per_atom": 0, "magnetic_order_without_4f_moments": "none"}, "notes_on_the_results": {"notes": ["Part of Pr 5d lies far down, among the s bands, which pull its lower mark down to −10.9 eV, and can pull its centre too, which comes out at −2.84 eV, so neither is given as a value.", "Part of Si 3p lies far down, among the s bands, which pull its lower mark down to −11.9 eV, and can pull its centre too, which comes out at −6.38 eV, so neither is given as a value.", "The highest energy at which K 3p holds most of the states is −12.55 eV, and the next band begins 0.50 eV above that."]}, "run_times": {"this_property": ["Our DFT code, r²SCAN+rVV10 single point with density of states (14 atoms, 48 k-points, 567-point k-mesh for the density of states): 58 s on 16 vCPUs (AMD EPYC)."]}}